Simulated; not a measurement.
{"formula": "TlBeCrTe3", "space_group": "P2_1/m", "property": "effective masses", "method": {"name": "r²SCAN+rVV10 without spin–orbit coupling or phonons, as the bare bands' conductivity masses, averaged over each edge's carriers at 300 K", "program": "The DFT code and BoltzTraP2 26.3.1", "known_error": "We have no test on magnets, whose masses depend strongly on the functional."}, "notes": ["A carrier's mass is the harmonic mean over directions.", "The distance to the next band is the least at one k-point, among the states within 0.1 eV of the edge.", "Spin–orbit coupling on its heavy atoms can change the masses markedly.", "The moments are held in their order, which a real crystal may have lost at 300 K. Another order, even of nearly the same energy, can halve or double a heavy mass.", "The remaining notes are on the crystal's structure and ground state.", "Without a U, the gap in r²SCAN+rVV10 of a compound with moments on an open d shell can be several times too narrow.", "With spin–orbit coupling a gap in r²SCAN+rVV10 is usually too narrow, so it needn't be nearer the real one than the gap without.", "r²SCAN+rVV10 can choose the wrong magnetic order, or give one to a crystal that really has none."], "caution": "The crystal's structure or ground state is in some doubt; see the notes after the results.", "structure": {"cell": {"a": 8.306, "b": 4.008, "c": 10.822, "beta": 113.79}, "sites": [["Tl", "2e", 0.0202, 0.25, 0.2925], ["Be", "2e", 0.5259, 0.25, 0.6008], ["Cr", "2e", 0.4708, 0.25, 0.1511], ["Te", "2e", 0.3206, 0.25, 0.8778], ["Te", "2e", 0.669, 0.25, 0.4352], ["Te", "2e", 0.7478, 0.25, 0.8296]], "relaxed_in": "r²SCAN+rVV10", "starting_structure": "a calculated one from the Alexandria database"}, "values": {"electron_mass_mₑ": 2.3, "electron_masses_by_direction_mₑ": {"along b": 1.3, "at 2° from c": 2.6, "at 2° from the normal to the bc plane": 5.9}, "electron_density_of_states_mass_mₑ": 5.1, "effective_density_of_conduction_states_at_300_K_per_cm3": 2.9e+20, "distance_to_the_next_conduction_band_of_its_spin_eV": 0.0, "hole_mass_mₑ": 0.65, "hole_masses_by_direction_mₑ": {"along b": 0.52, "at 9° from [10−1]": 0.58, "at 8° from [101]": 1.1}, "hole_density_of_states_mass_mₑ": 1.6, "effective_density_of_valence_states_at_300_K_per_cm3": 5e+19, "distance_to_the_next_valence_band_of_its_spin_eV": 0.01}, "ground_state": {"method": "r²SCAN+rVV10", "program": "dft", "energy_above_hull_meV_per_atom": 58, "magnetic_order": "antiferromagnetic"}, "notes_on_the_results": {"notes": ["The magnetic cell is twice as large as the crystal's primitive cell. That folds the bands, so the next band can be the same one, brought from another wavevector.", "The remaining notes are on the crystal's structure and ground state.", "The ground state's band edges weren't searched for again with spin–orbit coupling, so its gap with that may be too wide."]}, "run_times": {"this_property": ["r²SCAN+rVV10 single point with band energies, 7 runs (24 atoms, 60 k-points, spin-polarised): from 43 s (bands at 28 k-points) to 2.6 min (bands at 263 k-points) on 16 vCPUs, summing to 13 min.", "BoltzTraP2, band interpolation and Boltzmann transport (24 atoms, 20 bands, 706 irreducible k-points): 25 s on 4 vCPUs (Intel Xeon).", "Together these used 3.6 vCPU-hours."]}}